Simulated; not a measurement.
{"formula": "Cs2I3O8(IO3)", "space_group": "P6_3", "property": "refractive index and optical absorption", "method": {"name": "r²SCAN by independent particles, moved to HSE06's gap, without excitons, local fields, phonons or spin–orbit coupling", "program": "dft", "known_error": "In our tests on 54 crystals with direct gaps over 1.2 eV, it missed the refractive index measured below the gap by 3% on average, while Abbe numbers were about a quarter too high, and absorption near the edge was often only half the measured."}, "notes": ["If p, d or f levels of I form a band edge, spin–orbit coupling mixes them, which can brighten a weak or forbidden transition, though not one that parity forbids.", "The remaining notes are on the crystal's structure and ground state.", "The gap in r²SCAN is typically 20 to 30% too narrow, by our tests."], "caution": "Some of these results are doubtful; see the notes after them.", "values": {"refractive_index_at_long_wavelengths": 1.95, "electronic_permittivity": 3.79, "refractive_index_at_589_nm": 2.0, "refractive_index_at_589_nm_by_polarisation": {"across c": 2.04, "along c": 1.94}, "birefringence_at_long_wavelengths": 0.088, "birefringence_at_589_nm": 0.1, "abbe_number": 23, "onset_of_direct_absorption_at_1_per_μm_eV": 4.27, "onset_above_band_gap_eV": 0.05, "onset_of_direct_absorption_at_10_per_μm_eV": 4.78, "direct_absorption_at_589_nm_per_μm": 0, "efficiency_of_an_ideal_solar_cell_0.5_μm_thick_by_direct_absorption_percent": 0.0}, "structure": {"cell": {"a": 7.311, "c": 13.874}, "sites": [["Cs", "2b", "1/3", "2/3", 0], ["Cs", "2b", "1/3", "2/3", 0.3722], ["I", "2a", 0, 0, 0.4262], ["I", "6c", 0.1407, 0.807, 0.6761], ["O", "2a", 0, 0, 0.1682], ["O", "2b", "1/3", "2/3", 0.6957], ["O", "6c", 0.0535, 0.6672, 0.1837], ["O", "6c", 0.0931, 0.8404, 0.8662], ["O", "6c", 0.1147, 0.7616, 0.5486]], "relaxed_in": "r²SCAN", "starting_structure": "a calculated one from the Materials Project"}, "ground_state": {"method": "r²SCAN", "program": "dft", "energy_above_hull_meV_per_atom": 0, "magnetic_order": "none"}, "notes_on_the_results": {"notes": ["Every transition is moved up by 0.82 eV, which makes the least direct gap 4.25 eV, as in HSE06. The band gap in HSE06 is 4.22 eV, and without phonons nothing is absorbed between the two.", "The transition across r²SCAN's least direct gap, at M, is weak: its Kane energy 2|p|²/m is 0.04 eV, as a mean over polarisations (0.00 across c and 0.12 along c). The first transition at that point whose mean Kane energy is 1 eV or more lies 0.87 eV higher.", "The polarisations' onsets lie close together: their spread, from where one reaches 1 per μm to where all do, is 0.02 eV.", "Up to 11 eV, the mean ε₂, smoothed by 0.1 eV, has 5 peaks, of which the lowest in energy and the most prominent are 0.66 at 4.4 eV, 4.6 at 5.7 eV, 4.2 at 6.4 eV and 5.0 at 7.0 eV.", "Spin–orbit coupling, which is left out, narrows the least direct gap by 0.07 eV, and may move the onsets by as much.", "The onsets share the error of HSE06's gap. In our tests on crystals other than halides to which it gave 4 to 6 eV, HSE06 missed 14 measured band gaps by 0.4 eV on average, nearly always too narrow, and 28 edges of absorption by as much, either way."]}, "run_times": {"this_property": ["HSE06 single point with band energies (34 atoms, 18 k-points, bands at 2 k-points): 1.9 min on 16 vCPUs (Intel Xeon).", "r²SCAN single point with independent-particle optics (34 atoms, 32 k-points, 277 bands, k·p interpolation between the k-points): 3.4 min on 4 vCPUs (Intel Xeon).", "r²SCAN single point with independent-particle optics (34 atoms, 32 k-points, 1 k-point for the optics, 60 empty bands): 1.7 min on 4 vCPUs (Intel Xeon).", "Together these used 51 vCPU-minutes."]}}